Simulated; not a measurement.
{"series": "on hydroxylated α-Al₂O₃(0001), with 15.3 bridging OH per nm²: SbL₃ binds at O–H and loses L as HL", "what_changes": "the ligand L", "about": "These values are gathered from the members' own records, and the series may have further members that aren't given here. A pair of members is compared in the methods that have both. The methods disagree on it if two put it in opposite orders, each by more than any stated margin, and it's otherwise too close to tell if one is within that margin. Signs are counted likewise. A percentage is null where the mean size is within the margin. Agreement between methods doesn't show that they're right.", "quantities": [{"quantity": "the barrier from the lowest earlier minimum on the surface to the saddle, in eV", "methods_and_checks": ["Plane-wave PAW DFT on slabs in the DFT code, with no zero-point terms. A learned potential proposed the structures, r²SCAN+rVV10 converged them, and any other method is a single point on those. This sort of step missed our check against measurements. Against 4 measured apparent activation energies, of silanes with silica's OH and of water with Al–CH₃, with zero-point terms added, r²SCAN+rVV10 was off by 0.27 eV on average (31% of their mean size), and too low in 2. On the same structures the error was 0.26 eV (30%) in HSE06-D3(BJ), 0.28 eV (33%) in rev-vdW-DF2, 0.48 eV (56%) in RPBE. Of 5 differences over 0.3 eV between those cases, r²SCAN+rVV10 had the right sign in 3, and was off by 0.45 eV (55%) on average. One reference was measured in supercritical CO₂, and one is our slope through two measured rates. No barrier of a metal precursor, or on a nitride, was checked. As a rough test of energies, one molecule's ligand exchanges in r²SCAN+rVV10 released this share of a whole cycle's measured heat, which includes the film's condensation: 72% for Al₂O₃. RPBE has no dispersion term, so can put a state that dispersion binds, as it does a large adsorbed molecule, far too high. The methods' agreement is therefore also counted without it."], "members": [{"member": "Cl", "note": "Its own record lists a doubt. ", "r²SCAN+rVV10": 0.88, "HSE06-D3(BJ)": 0.88, "rev-vdW-DF2": 0.83, "RPBE": 1.15, "ωB97M-V": 1.04}, {"member": "NMe₂", "note": "Its own record lists a doubt.", "r²SCAN+rVV10": 0.73, "HSE06-D3(BJ)": 0.74, "rev-vdW-DF2": 0.63, "RPBE": 1.05, "ωB97M-V": 0.81}, {"member": "OEt", "r²SCAN+rVV10": 0.81, "HSE06-D3(BJ)": 0.85, "rev-vdW-DF2": 0.74, "RPBE": 0.86, "ωB97M-V": 0.91}], "agreement": {"margin": 0.03, "all methods but RPBE": {"on_each_member's_sign": {"agree": 3, "disagree": 0}, "on_each_pair's_order": {"agree": 2, "disagree": 0, "too_close_to_tell": 1}}, "all methods": {"on_each_member's_sign": {"agree": 3, "disagree": 0}, "on_each_pair's_order": {"agree": 1, "disagree": 1, "too_close_to_tell": 1}}, "HSE06-D3(BJ) against r²SCAN+rVV10": {"on_each_member's_sign": {"agree": 3, "disagree": 0}, "on_each_pair's_order": {"agree": 2, "disagree": 0, "too_close_to_tell": 1}, "mean_difference": 0.0167, "mean_absolute_difference_as_percent_of_the_mean_size": 2.1, "mean_absolute_difference_in_changes_between_members_as_percent_of_their_mean_size": 26.7}, "rev-vdW-DF2 against r²SCAN+rVV10": {"on_each_member's_sign": {"agree": 3, "disagree": 0}, "on_each_pair's_order": {"agree": 3, "disagree": 0}, "mean_difference": -0.0733, "mean_absolute_difference_as_percent_of_the_mean_size": 9.1, "mean_absolute_difference_in_changes_between_members_as_percent_of_their_mean_size": 33.3}, "ωB97M-V against r²SCAN+rVV10": {"on_each_member's_sign": {"agree": 3, "disagree": 0}, "on_each_pair's_order": {"agree": 3, "disagree": 0}, "mean_difference": 0.113, "mean_absolute_difference_as_percent_of_the_mean_size": 14.0, "mean_absolute_difference_in_changes_between_members_as_percent_of_their_mean_size": 53.3}, "RPBE against r²SCAN+rVV10": {"on_each_member's_sign": {"agree": 3, "disagree": 0}, "on_each_pair's_order": {"agree": 2, "disagree": 1}, "mean_difference": 0.213, "mean_absolute_difference_as_percent_of_the_mean_size": 26.4, "mean_absolute_difference_in_changes_between_members_as_percent_of_their_mean_size": 180.0}}}, {"quantity": "the largest rise on the whole way from the reactants to the products, any desorption included, in eV", "methods_and_checks": ["Plane-wave PAW DFT on slabs in the DFT code, with no zero-point terms. A learned potential proposed the structures, r²SCAN+rVV10 converged them, and any other method is a single point on those. This sort of step missed our check against measurements. Against 4 measured apparent activation energies, of silanes with silica's OH and of water with Al–CH₃, with zero-point terms added, r²SCAN+rVV10 was off by 0.27 eV on average (31% of their mean size), and too low in 2. On the same structures the error was 0.26 eV (30%) in HSE06-D3(BJ), 0.28 eV (33%) in rev-vdW-DF2, 0.48 eV (56%) in RPBE. Of 5 differences over 0.3 eV between those cases, r²SCAN+rVV10 had the right sign in 3, and was off by 0.45 eV (55%) on average. One reference was measured in supercritical CO₂, and one is our slope through two measured rates. No barrier of a metal precursor, or on a nitride, was checked. As a rough test of energies, one molecule's ligand exchanges in r²SCAN+rVV10 released this share of a whole cycle's measured heat, which includes the film's condensation: 72% for Al₂O₃. RPBE has no dispersion term, so can put a state that dispersion binds, as it does a large adsorbed molecule, far too high. The methods' agreement is therefore also counted without it."], "members": [{"member": "Cl", "note": "Its own record lists a doubt. ", "r²SCAN+rVV10": 0.88, "HSE06-D3(BJ)": 0.88, "rev-vdW-DF2": 0.83, "RPBE": 1.15, "ωB97M-V": 1.04}, {"member": "NMe₂", "note": "Its own record lists a doubt.", "r²SCAN+rVV10": 0.73, "HSE06-D3(BJ)": 0.74, "rev-vdW-DF2": 0.63, "RPBE": 1.56, "ωB97M-V": 0.81}, {"member": "OEt", "r²SCAN+rVV10": 0.81, "HSE06-D3(BJ)": 0.85, "rev-vdW-DF2": 0.78, "RPBE": 1.03, "ωB97M-V": 0.91}], "agreement": {"margin": 0.03, "all methods but RPBE": {"on_each_member's_sign": {"agree": 3, "disagree": 0}, "on_each_pair's_order": {"agree": 2, "disagree": 0, "too_close_to_tell": 1}}, "all methods": {"on_each_member's_sign": {"agree": 3, "disagree": 0}, "on_each_pair's_order": {"agree": 0, "disagree": 2, "too_close_to_tell": 1}}, "HSE06-D3(BJ) against r²SCAN+rVV10": {"on_each_member's_sign": {"agree": 3, "disagree": 0}, "on_each_pair's_order": {"agree": 2, "disagree": 0, "too_close_to_tell": 1}, "mean_difference": 0.0167, "mean_absolute_difference_as_percent_of_the_mean_size": 2.1, "mean_absolute_difference_in_changes_between_members_as_percent_of_their_mean_size": 26.7}, "rev-vdW-DF2 against r²SCAN+rVV10": {"on_each_member's_sign": {"agree": 3, "disagree": 0}, "on_each_pair's_order": {"agree": 3, "disagree": 0}, "mean_difference": -0.06, "mean_absolute_difference_as_percent_of_the_mean_size": 7.4, "mean_absolute_difference_in_changes_between_members_as_percent_of_their_mean_size": 46.7}, "ωB97M-V against r²SCAN+rVV10": {"on_each_member's_sign": {"agree": 3, "disagree": 0}, "on_each_pair's_order": {"agree": 3, "disagree": 0}, "mean_difference": 0.113, "mean_absolute_difference_as_percent_of_the_mean_size": 14.0, "mean_absolute_difference_in_changes_between_members_as_percent_of_their_mean_size": 53.3}, "RPBE against r²SCAN+rVV10": {"on_each_member's_sign": {"agree": 3, "disagree": 0}, "on_each_pair's_order": {"agree": 1, "disagree": 2}, "mean_difference": 0.44, "mean_absolute_difference_as_percent_of_the_mean_size": 54.5, "mean_absolute_difference_in_changes_between_members_as_percent_of_their_mean_size": 406.7}}}, {"quantity": "the saddle's energy from the gas, in eV", "methods_and_checks": ["Plane-wave PAW DFT on slabs in the DFT code, with no zero-point terms. A learned potential proposed the structures, r²SCAN+rVV10 converged them, and any other method is a single point on those. This sort of step missed our check against measurements. Against 4 measured apparent activation energies, of silanes with silica's OH and of water with Al–CH₃, with zero-point terms added, r²SCAN+rVV10 was off by 0.27 eV on average (31% of their mean size), and too low in 2. On the same structures the error was 0.26 eV (30%) in HSE06-D3(BJ), 0.28 eV (33%) in rev-vdW-DF2, 0.48 eV (56%) in RPBE. Of 5 differences over 0.3 eV between those cases, r²SCAN+rVV10 had the right sign in 3, and was off by 0.45 eV (55%) on average. One reference was measured in supercritical CO₂, and one is our slope through two measured rates. No barrier of a metal precursor, or on a nitride, was checked. As a rough test of energies, one molecule's ligand exchanges in r²SCAN+rVV10 released this share of a whole cycle's measured heat, which includes the film's condensation: 72% for Al₂O₃. RPBE has no dispersion term, so can put a state that dispersion binds, as it does a large adsorbed molecule, far too high. The methods' agreement is therefore also counted without it."], "members": [{"member": "Cl", "note": "Its own record lists a doubt. ", "r²SCAN+rVV10": -0.08, "HSE06-D3(BJ)": -0.29, "rev-vdW-DF2": -0.09, "RPBE": 1.1, "ωB97M-V": 0.09}, {"member": "NMe₂", "note": "Its own record lists a doubt.", "r²SCAN+rVV10": -0.12, "HSE06-D3(BJ)": -0.26, "rev-vdW-DF2": -0.11, "RPBE": 1.56, "ωB97M-V": -0.14}, {"member": "OEt", "r²SCAN+rVV10": -0.59, "HSE06-D3(BJ)": -0.71, "rev-vdW-DF2": -0.53, "RPBE": 1.03, "ωB97M-V": -0.49}], "agreement": {"margin": 0.03, "all methods but RPBE": {"on_each_member's_sign": {"agree": 2, "disagree": 1}, "on_each_pair's_order": {"agree": 2, "disagree": 0, "too_close_to_tell": 1}}, "all methods": {"on_each_member's_sign": {"agree": 0, "disagree": 3}, "on_each_pair's_order": {"agree": 2, "disagree": 1}}, "HSE06-D3(BJ) against r²SCAN+rVV10": {"on_each_member's_sign": {"agree": 3, "disagree": 0}, "on_each_pair's_order": {"agree": 2, "disagree": 0, "too_close_to_tell": 1}, "mean_difference": -0.157, "mean_absolute_difference_as_percent_of_the_mean_size": 59.5, "mean_absolute_difference_in_changes_between_members_as_percent_of_their_mean_size": 17.6}, "rev-vdW-DF2 against r²SCAN+rVV10": {"on_each_member's_sign": {"agree": 3, "disagree": 0}, "on_each_pair's_order": {"agree": 2, "disagree": 0, "too_close_to_tell": 1}, "mean_difference": 0.02, "mean_absolute_difference_as_percent_of_the_mean_size": 10.1, "mean_absolute_difference_in_changes_between_members_as_percent_of_their_mean_size": 13.7}, "ωB97M-V against r²SCAN+rVV10": {"on_each_member's_sign": {"agree": 2, "disagree": 1}, "on_each_pair's_order": {"agree": 3, "disagree": 0}, "mean_difference": 0.0833, "mean_absolute_difference_as_percent_of_the_mean_size": 36.7, "mean_absolute_difference_in_changes_between_members_as_percent_of_their_mean_size": 37.3}, "RPBE against r²SCAN+rVV10": {"on_each_member's_sign": {"agree": 0, "disagree": 3}, "on_each_pair's_order": {"agree": 2, "disagree": 1}, "mean_difference": 1.49, "mean_absolute_difference_as_percent_of_the_mean_size": 567.1, "mean_absolute_difference_in_changes_between_members_as_percent_of_their_mean_size": 98.0}}}, {"quantity": "the adsorption energy, in eV", "methods_and_checks": ["Plane-wave PAW DFT on slabs in the DFT code, with no zero-point terms. A learned potential proposed the structures, r²SCAN+rVV10 converged them, and any other method is a single point on those. This sort of step missed our check against measurements. Against 4 measured apparent activation energies, of silanes with silica's OH and of water with Al–CH₃, with zero-point terms added, r²SCAN+rVV10 was off by 0.27 eV on average (31% of their mean size), and too low in 2. On the same structures the error was 0.26 eV (30%) in HSE06-D3(BJ), 0.28 eV (33%) in rev-vdW-DF2, 0.48 eV (56%) in RPBE. Of 5 differences over 0.3 eV between those cases, r²SCAN+rVV10 had the right sign in 3, and was off by 0.45 eV (55%) on average. One reference was measured in supercritical CO₂, and one is our slope through two measured rates. No barrier of a metal precursor, or on a nitride, was checked. As a rough test of energies, one molecule's ligand exchanges in r²SCAN+rVV10 released this share of a whole cycle's measured heat, which includes the film's condensation: 72% for Al₂O₃. RPBE has no dispersion term, so can put a state that dispersion binds, as it does a large adsorbed molecule, far too high. The methods' agreement is therefore also counted without it."], "members": [{"member": "Cl", "note": "Its own record lists a doubt. ", "r²SCAN+rVV10": -0.96, "HSE06-D3(BJ)": -1.17, "rev-vdW-DF2": -0.92, "RPBE": -0.06, "ωB97M-V": -0.95}, {"member": "NMe₂", "note": "Its own record lists a doubt.", "r²SCAN+rVV10": -0.85, "HSE06-D3(BJ)": -1.0, "rev-vdW-DF2": -0.74, "RPBE": 0.51, "ωB97M-V": -0.95}, {"member": "OEt", "r²SCAN+rVV10": -1.4, "HSE06-D3(BJ)": -1.56, "rev-vdW-DF2": -1.26, "RPBE": 0.17, "ωB97M-V": -1.4}], "agreement": {"margin": 0.03, "all methods but RPBE": {"on_each_member's_sign": {"agree": 3, "disagree": 0}, "on_each_pair's_order": {"agree": 2, "disagree": 0, "too_close_to_tell": 1}}, "all methods": {"on_each_member's_sign": {"agree": 1, "disagree": 2}, "on_each_pair's_order": {"agree": 1, "disagree": 1, "too_close_to_tell": 1}}, "HSE06-D3(BJ) against r²SCAN+rVV10": {"on_each_member's_sign": {"agree": 3, "disagree": 0}, "on_each_pair's_order": {"agree": 3, "disagree": 0}, "mean_difference": -0.173, "mean_absolute_difference_as_percent_of_the_mean_size": 16.2, "mean_absolute_difference_in_changes_between_members_as_percent_of_their_mean_size": 10.9}, "rev-vdW-DF2 against r²SCAN+rVV10": {"on_each_member's_sign": {"agree": 3, "disagree": 0}, "on_each_pair's_order": {"agree": 3, "disagree": 0}, "mean_difference": 0.0967, "mean_absolute_difference_as_percent_of_the_mean_size": 9.0, "mean_absolute_difference_in_changes_between_members_as_percent_of_their_mean_size": 18.2}, "ωB97M-V against r²SCAN+rVV10": {"on_each_member's_sign": {"agree": 3, "disagree": 0}, "on_each_pair's_order": {"agree": 2, "disagree": 0, "too_close_to_tell": 1}, "mean_difference": -0.03, "mean_absolute_difference_as_percent_of_the_mean_size": 3.4, "mean_absolute_difference_in_changes_between_members_as_percent_of_their_mean_size": 20.0}, "RPBE against r²SCAN+rVV10": {"on_each_member's_sign": {"agree": 1, "disagree": 2}, "on_each_pair's_order": {"agree": 2, "disagree": 1}, "mean_difference": 1.28, "mean_absolute_difference_as_percent_of_the_mean_size": 119.3, "mean_absolute_difference_in_changes_between_members_as_percent_of_their_mean_size": 121.8}}}, {"quantity": "the reaction energy, in eV", "methods_and_checks": ["Plane-wave PAW DFT on slabs in the DFT code, with no zero-point terms. A learned potential proposed the structures, r²SCAN+rVV10 converged them, and any other method is a single point on those. This sort of step missed our check against measurements. Against 4 measured apparent activation energies, of silanes with silica's OH and of water with Al–CH₃, with zero-point terms added, r²SCAN+rVV10 was off by 0.27 eV on average (31% of their mean size), and too low in 2. On the same structures the error was 0.26 eV (30%) in HSE06-D3(BJ), 0.28 eV (33%) in rev-vdW-DF2, 0.48 eV (56%) in RPBE. Of 5 differences over 0.3 eV between those cases, r²SCAN+rVV10 had the right sign in 3, and was off by 0.45 eV (55%) on average. One reference was measured in supercritical CO₂, and one is our slope through two measured rates. No barrier of a metal precursor, or on a nitride, was checked. As a rough test of energies, one molecule's ligand exchanges in r²SCAN+rVV10 released this share of a whole cycle's measured heat, which includes the film's condensation: 72% for Al₂O₃. RPBE has no dispersion term, so can put a state that dispersion binds, as it does a large adsorbed molecule, far too high. The methods' agreement is therefore also counted without it."], "members": [{"member": "Cl", "note": "Its own record lists a doubt. ", "r²SCAN+rVV10": -0.45, "HSE06-D3(BJ)": -0.67, "rev-vdW-DF2": -0.42, "RPBE": 0.43, "ωB97M-V": -0.48}, {"member": "NMe₂", "note": "Its own record lists a doubt.", "r²SCAN+rVV10": -1.07, "HSE06-D3(BJ)": -1.31, "rev-vdW-DF2": -1.0, "RPBE": 0.02, "ωB97M-V": -1.15}, {"member": "OEt", "r²SCAN+rVV10": -0.97, "HSE06-D3(BJ)": -1.22, "rev-vdW-DF2": -0.89, "RPBE": 0.15, "ωB97M-V": -1.03}], "agreement": {"margin": 0.03, "all methods but RPBE": {"on_each_member's_sign": {"agree": 3, "disagree": 0}, "on_each_pair's_order": {"agree": 3, "disagree": 0}}, "all methods": {"on_each_member's_sign": {"agree": 0, "disagree": 2, "too_close_to_tell": 1}, "on_each_pair's_order": {"agree": 3, "disagree": 0}}, "HSE06-D3(BJ) against r²SCAN+rVV10": {"on_each_member's_sign": {"agree": 3, "disagree": 0}, "on_each_pair's_order": {"agree": 3, "disagree": 0}, "mean_difference": -0.237, "mean_absolute_difference_as_percent_of_the_mean_size": 28.5, "mean_absolute_difference_in_changes_between_members_as_percent_of_their_mean_size": 4.8}, "rev-vdW-DF2 against r²SCAN+rVV10": {"on_each_member's_sign": {"agree": 3, "disagree": 0}, "on_each_pair's_order": {"agree": 3, "disagree": 0}, "mean_difference": 0.06, "mean_absolute_difference_as_percent_of_the_mean_size": 7.2, "mean_absolute_difference_in_changes_between_members_as_percent_of_their_mean_size": 8.1}, "ωB97M-V against r²SCAN+rVV10": {"on_each_member's_sign": {"agree": 3, "disagree": 0}, "on_each_pair's_order": {"agree": 3, "disagree": 0}, "mean_difference": -0.0567, "mean_absolute_difference_as_percent_of_the_mean_size": 6.8, "mean_absolute_difference_in_changes_between_members_as_percent_of_their_mean_size": 8.1}, "RPBE against r²SCAN+rVV10": {"on_each_member's_sign": {"agree": 0, "disagree": 2, "too_close_to_tell": 1}, "on_each_pair's_order": {"agree": 3, "disagree": 0}, "mean_difference": 1.03, "mean_absolute_difference_as_percent_of_the_mean_size": 124.1, "mean_absolute_difference_in_changes_between_members_as_percent_of_their_mean_size": 38.7}}}]}